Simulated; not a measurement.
{"formula": "HfFeZn11", "space_group": "C2/m", "property": "electric field gradients and quadrupole couplings", "method": {"name": "r²SCAN", "program": "dft", "known_error": "In our tests on 74 crystals, none a known magnet or with a U, 83 quadrupole couplings lay typically 10% from the measured ones, but small ones can be far off, and in four salts with nearly degenerate d orbitals Fe's Mössbauer splittings were mostly 1.6 to 3 times too large."}, "notes": ["The gradients are for atoms at rest. Vzz is the tensor's principal value of largest size. A coupling is the size of eQVzz/h, for the isotope's tabulated quadrupole moment Q (Stone, IAEA, INDC(NDS)-0833, 2021). A site's number counts its element's sites in the structure's order.", "Spin–orbit coupling is left out, which can move the gradients at and beside Hf. In our tests it moved some heavy elements' by next to nothing, and Bi's in Bi₂Se₃ by over half.", "The gradients are those of the magnetic state, whose order, uneven filling of the orbitals or slight distortion can give a site a gradient or an asymmetry that the structure's symmetry forbids. Where it makes a site's atoms differ, the largest is given. An NQR line leaves out the hyperfine field of that order, which would split it.", "The remaining notes are on the crystal's structure and ground state.", "r²SCAN puts the magnetic metals Cr, Fe and Co too low in energy beside many of their compounds, so one that has been made can seem unstable, most of all where that element is among its competing phases.", "r²SCAN can give a metal moments that are too large, or that the real one lacks, and can choose the wrong order."], "caution": "Some of these results are doubtful; see the notes after them.", "structure": {"cell": {"a": 5.055, "b": 12.295, "c": 6.464, "beta": 111.77}, "sites": [["Hf", "2a", 0, 0, 0], ["Fe", "2c", 0, 0, 0.5], ["Zn", "2d", 0, 0.5, 0.5], ["Zn", "4e", 0.25, 0.25, 0], ["Zn", "8j", 0.1081, 0.3943, 0.2127], ["Zn", "8j", 0.1601, 0.1715, 0.3553]], "relaxed_in": "r²SCAN", "starting_structure": "a calculated one from the Alexandria database"}, "values": {"sites": {"Hf": {"Vzz_1e21_V_per_m2": -13.4, "asymmetry": 0.11, "isotope": "177Hf", "quadrupole_coupling_size_MHz": 1090, "highest_NQR_line_MHz": 233}, "Fe": {"Vzz_1e21_V_per_m2": 1.06, "asymmetry": 0.38}, "Zn1": {"Vzz_1e21_V_per_m2": -5.29, "asymmetry": 0.53, "Vzz_axis": "towards a neighbouring Fe", "isotope": "67Zn", "quadrupole_coupling_size_MHz": 15.6, "highest_NQR_line_MHz": 4.46}, "Zn2": {"Vzz_1e21_V_per_m2": 1.88, "asymmetry": 0.64, "Vzz_axis": "at 52° to its shortest bond (to Zn)", "isotope": "67Zn", "quadrupole_coupling_size_MHz": 5.54, "highest_NQR_line_MHz": 1.56}, "Zn3": {"Vzz_1e21_V_per_m2": -2.95, "asymmetry": 0.96, "Vzz_axis": "towards a neighbouring Fe", "isotope": "67Zn", "quadrupole_coupling_size_MHz": 8.7, "highest_NQR_line_MHz": 2.32}, "Zn4": {"Vzz_1e21_V_per_m2": 3.88, "asymmetry": 0.52, "Vzz_axis": "at 76° to its shortest bond (to Fe)", "isotope": "67Zn", "quadrupole_coupling_size_MHz": 11.4, "highest_NQR_line_MHz": 3.27}}}, "ground_state": {"method": "r²SCAN", "program": "dft", "energy_above_hull_meV_per_atom": 35, "magnetic_order": "antiferromagnetic"}, "notes_on_the_results": {"notes": ["At Zn2, a coarser mesh of k-points changes the gradient by 7%.", "At Hf and Fe, a coarser mesh of k-points may change the gradient by up to a quarter, or by 0.04 × 10²¹ V/m² where it is small.", "Where the asymmetry is near 1, Vzz's sign and axis say little."]}, "run_times": {"this_property": ["r²SCAN single point with electric field gradients, 2 runs (26 atoms, spin-polarised): 61 s (144 k-points) and 2.0 min (288 k-points) on 16 vCPUs (AMD EPYC)."]}}